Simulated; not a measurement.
{"formula": "C14H12S6", "space_group": "C2/c", "property": "Bader charges", "method": {"name": "r²SCAN+rVV10, with Bader's analysis of the density", "program": "our DFT code", "known_error": "In our tests on over 100 crystals, our DFT code's and VASP's mean charges of an element differed by 0.01 e in the median, and by about 0.3 e at most, in perchlorates, where our DFT code's match a calculation with all the electrons."}, "notes": ["Sites are numbered by element in the order of the structure's list, and are given only where an element's atoms differ by 0.05 e or more.", "A Bader charge is not an oxidation state: in a salt it's usually smaller, and in an alloy it also counts how the atoms share the space.", "Our own script averages the atoms' charges, and gives any maximum of the density on a bond between two like atoms of a non-metal or metalloid to those atoms.", "The remaining notes are on the crystal's structure and ground state.", "In a crystal of molecules, the gap in r²SCAN+rVV10 was typically 35 to 45% narrower than by G₀W₀ in our tests."], "values": {"mean_charges_e": {"C": -0.13, "H": 0.04, "S": 0.22}, "charges_of_unlike_sites_e": {"C1": -0.28, "C2": 0.01, "C3": -0.16, "C4": -0.16, "C5": -0.16, "C6": 0.01, "C7": -0.16}, "mean_basin_volumes_Å3": {"C": 10.0, "H": 6.8, "S": 25.6}}, "structure": {"cell": {"a": 18.719, "b": 6.896, "c": 13.466, "beta": 119.53}, "sites": [["C", "8f", 0.028, 0.2373, 0.232], ["C", "8f", 0.0722, 0.2833, 0.9016], ["C", "8f", 0.0971, 0.2628, 0.1074], ["C", "8f", 0.1224, 0.2824, 0.0284], ["C", "8f", 0.162, 0.2673, 0.2229], ["C", "8f", 0.1804, 0.202, 0.6609], ["C", "8f", 0.238, 0.2912, 0.2341], ["H", "8f", 0.0074, 0.3022, 0.8759], ["H", "8f", 0.0784, 0.1474, 0.8645], ["H", "8f", 0.0901, 0.4018, 0.8645], ["H", "8f", 0.1348, 0.131, 0.6769], ["H", "8f", 0.1578, 0.3474, 0.628], ["H", "8f", 0.184, 0.1203, 0.5939], ["S", "8f", 0.0014, 0.2211, 0.4135], ["S", "8f", 0.1345, 0.2293, 0.3281], ["S", "8f", 0.2283, 0.3075, 0.1001]], "relaxed_in": "r²SCAN+rVV10", "starting_structure": "a measured one from the Crystallography Open Database"}, "ground_state": {"method": "r²SCAN+rVV10", "program": "our DFT code", "energy_above_hull_meV_per_atom": 170, "magnetic_order": "none"}, "notes_on_the_results": {"notes": ["The remaining notes are on the crystal's structure and ground state.", "Its volume ends 6% smaller than in the measured structure from which it began. The calculation leaves out thermal and zero-point expansion."]}, "run_times": {"this_property": ["Our DFT code, r²SCAN+rVV10 single point with Bader charges (64 atoms, 60 k-points): 34 s on 16 vCPUs (AMD EPYC)."]}}